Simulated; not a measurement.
{"formula": "K5AuP2", "space_group": "P6_3/mmc", "property": "point defect", "of": {"defect": "interstitial K"}, "method": {"name": "r²SCAN+rVV10 supercell at one k-point, searched from several starting structures in PBEsol, corrected for its size, and set against HSE06's band edges", "program": "VASP 6.6.1, with our DFT code for the band edges and the permittivity, and pydefect 0.10.1 for the correction"}, "notes": ["Charges from +1 to −1 were calculated, in a supercell of 48 atoms whose images lie 9.7 Å apart. There, at one mean-value k-point, away from Γ, VASP relaxed seven defect structures with PBEsol, and then, with r²SCAN+rVV10, the best at each charge that the defect held. A relaxation stops, often at its first step in the second functional, once it is predicted to gain under 4 meV more in the first or 8 meV in the second, and that gain is counted. One that runs out of steps may have up to 50 meV left. The size correction (after Kumagai and Oba) uses a static permittivity of 7.5 to 19.8 by axis.", "Only its likeliest places were calculated, so a lower one may have been missed. Only the nearest neighbours are listed, so longer bonds may be left out."], "caution": "Some of these results are doubtful; see the notes after them.", "structure": {"cell": {"a": 5.597, "c": 18.645}, "sites": [["K", "2c", "1/3", "2/3", 0.25], ["K", "4e", 0, 0, 0.1466], ["K", "4f", "1/3", "2/3", 0.049], ["Au", "2d", "1/3", "2/3", 0.75], ["P", "4f", "1/3", "2/3", 0.6221]], "relaxed_in": "r²SCAN+rVV10", "starting_structure": "a measured one from the Crystallography Open Database"}, "values": {"host_band_gap_eV": 1.23, "stable_charges": [1, 0], "transition_levels": [{"charges": "+1/0", "above_valence_band_eV": 1.19, "below_conduction_band_eV": 0.04, "kind": "shallow donor"}], "formation_energy_with_fermi_level_at_valence_band_top_eV": {"+1": -0.42, "0": 0.76}, "formation_energy_with_fermi_level_in_mid_gap_eV": 0.19, "growth_for_these_energies": {"favours_the_defect": "most", "chemical_potentials_from_elements_at_0_K_eV": {"K": 0.0}, "in_equilibrium_with": ["elemental K"]}, "opposite_growth": {"chemical_potentials_from_elements_at_0_K_eV": {"K": -0.21}, "in_equilibrium_with": ["solid K₂AuP from the Materials Project", "solid K₅P₄ (structure by analogy)"], "adds_to_formation_energy_eV": 0.21}}, "ground_state": {"method": "r²SCAN+rVV10", "program": "our DFT code", "energy_above_hull_meV_per_atom": 0, "magnetic_order": "none"}, "notes_on_the_results": {"notes": ["Aligned by the mean electrostatic potential, HSE06's valence-band top lies 0.28 eV below r²SCAN+rVV10's, and its conduction-band bottom 0.13 eV above r²SCAN+rVV10's, whose gap is 0.83 eV with the supercell's settings. These values leave out spin–orbit coupling, which hardly changes the ground state's gap. Unless it is said below, a deep level stays put while those edges move, so its depth changes by that edge's shift.", "The level (+1/0) is shallow: no deeper state of its electron was found by a search that began in PBEsol, and a hydrogen-like model with a calculated band mass of 0.32 free-electron masses binds it by roughly 0.041 eV.", "At a charge of +1, it has 8 K at 3.31 to 3.63 Å and 6 P at 3.61 to 3.88 Å.", "At a charge of −1 at least one starting structure didn't settle, or rearranged the whole cell, and is left out.", "With the Fermi level at the valence-band top, the formation energy is 2.89 eV at a charge of −1. By these runs that charge is never stable, and in a larger cell the defect may not keep it.", "With the Fermi level less than 0.42 eV above the valence-band top its energy is below zero, so it would form until it had pushed the Fermi level back.", "The remaining notes are on the crystal's structure and ground state.", "At its size, the gap in r²SCAN+rVV10 is typically 20 to 40% too narrow, by our tests, and can be under half the real one."], "on_the_method": {"known_error": "This sort of defect wasn't checked systematically, but donors' levels deeper than 0.1 eV were 0.4 eV from measured ones on average, and anion vacancies' 0.6 eV; formation energies were 0.5 eV off for Schottky and Frenkel pairs, nearly all in halides, and a like calculation of neutral oxygen vacancies was 0.8 eV off."}}, "run_times": {"this_property": ["Our DFT code, r²SCAN single point, 2 runs (16 atoms): 14 s (32 k-points) and 22 s (98 k-points) on 4 vCPUs (AMD EPYC).", "Our DFT code, r²SCAN single point with band energies (16 atoms, 72 k-points, bands at 47 k-points): 10 s on 16 vCPUs (AMD EPYC).", "Our DFT code, r²SCAN single point with band energies (16 atoms, 72 k-points, bands at 8 k-points): 22 s on 4 vCPUs (AMD EPYC).", "Our DFT code, HSE06 single point with band energies (16 atoms, 50 k-points, bands at 1 k-point): 73 s on 32 vCPUs (AMD EPYC).", "Our DFT code, r²SCAN single point with band energies (16 atoms, 54 k-points, bands at 4 k-points): 12 s on 4 vCPUs (AMD EPYC).", "Our DFT code, r²SCAN DFPT Γ-point phonons, permittivity and Born charges with their ground state (16 atoms, 72 k-points, further k-points of its own for the field's response): 91 s on 16 vCPUs (AMD EPYC).", "Our DFT code, r²SCAN DFPT Γ-point phonons with their ground state (16 atoms, 243 k-points): 1.7 min on 16 vCPUs (AMD EPYC).", "pydefect, finite-size charge corrections, 7 runs: 2 to 3 s each on 4 vCPUs (AMD EPYC), summing to 17 s.", "Its runs, timed or not, include those on the perfect crystal, and any on an element, but not those behind its hull of competing phases."]}}